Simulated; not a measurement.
{"formula": "Cs3Na(O2)4", "space_group": "I-42m", "property": "relaxed structure and formation energy", "method": {"name": "r²SCAN", "program": "dft", "known_error": "On oxides and halides in our tests, it missed measured formation enthalpies by 0.07 eV per atom and volumes by 1% on average. Its competing phases and elements may have used any of our builds. Put on one zero, their energies agreed within 0.13 meV per atom in nine of ten, but about one magnetic run in fifty ended in another state."}, "notes": ["The hull is built from a list of measured and predicted phases of these elements, in the same method. Most of those were relaxed by a learned potential and then loosely by DFT, which in a few left the potential's cell as it was.", "A label such as Cs1 counts that element's sites, in the structure's order.", "The formation energy is relative to bcc Cs, bcc Na and O₂ molecules.", "Our list of phases has no other structure of this formula, so none was compared.", "Where the moments lie on non-metals, the gap in r²SCAN can be far narrower than a hybrid functional's.", "r²SCAN can choose the wrong magnetic order, or give one to a crystal that really has none."], "values": {"formation_energy_eV_per_atom": -0.888, "energy_above_hull_meV_per_atom": 44, "cohesive_energy_eV_per_atom": 3.04, "band_gap_eV": 0.78, "gap_is_direct": false, "least_direct_gap_eV": 0.81, "density_g_per_cm3": 3.55, "volume_Å3_per_atom": 21.4, "magnetic_order": "antiferromagnetic", "kind_of_order_is_decided_in_this_method": true, "net_moment_μB_per_formula_unit": 0.0, "dimensions_of_bonding": 3, "is_polar": false, "nearest_neighbours_Å": {"O–O": 1.33, "Na–O": 2.3, "Cs–O": 3.04}, "neighbours": {"Cs1": "8 O (4 at 3.05 and 4 at 3.06 Å) [distorted CsO₈ triangular dodecahedron]", "Cs2": "12 O (4 at 3.04, 4 at 3.15 and 4 at 3.87 Å)", "Na": "8 O (4 at 2.30 and 4 at 2.63 Å)", "O1": "1 O at 1.33 Å, 1 Na at 2.30 Å and 3 Cs (2 at 3.04 and 1 at 3.05 Å)", "O2": "1 O at 1.33 Å, 1 Na at 2.63 Å and 5 Cs (1 at 3.06, 2 at 3.15 and 2 at 3.87 Å)"}, "lowest_mixture_of_other_formulas": [{"formula": "CsO2", "space_group": "C2/c", "share_of_atoms": 0.75, "formation_energy_eV_per_atom": -0.957, "structure_is_from": "our own calculations"}, {"formula": "NaO2", "space_group": "Pnnm", "share_of_atoms": 0.25, "formation_energy_eV_per_atom": -0.856, "structure_is_from": "the Materials Project"}], "energy_above_that_mixture_meV_per_atom": 44}, "structure": {"cell": {"a": 7.87, "c": 8.294}, "sites": [["Cs", "2a", 0, 0, 0], ["Cs", "4d", 0, 0.5, 0.25], ["Na", "2b", 0, 0, 0.5], ["O", "8i", 0.1497, 0.1497, 0.308], ["O", "8i", 0.2302, 0.2302, 0.4271]], "relaxed_in": "r²SCAN", "before_relaxation": {"source": "a calculated one from the Alexandria database", "space_group": "I-42m", "cell": {"a": 7.885, "c": 8.765}, "sites": [["Cs", "2a", 0, 0, 0], ["Cs", "4d", 0, 0.5, 0.25], ["Na", "2b", 0, 0, 0.5], ["O", "8i", 0.1463, 0.1463, 0.3067], ["O", "8i", 0.2267, 0.2267, 0.423]]}}, "notes_on_the_results": {"notes": ["DFT reaches this structure both by itself and after a learned potential has taken the relaxation's first steps. No distortion of lower symmetry was looked for, except any that an order of spins or orbitals brings, so the crystal may be unstable against one.", "The band gap is indirect, from the zone-boundary point k = (0.5, 0.5, 0) to the zone-boundary point k = (0.5, 0, 0.5). The least direct gap lies at the zone-boundary point k = (0.5, 0, 0.5). Here k is in the reciprocal axes of the conventional cell."]}, "run_times": {"relaxation_and_ground_state": ["The learned potential PET-MAD, first guess at the structure, which DFT may not use (12 atoms): 11 s on 4 vCPUs (Intel Xeon).", "r²SCAN single point, 14 runs: from 7 s (12 atoms, 75 k-points, light settings) to 71 s (12 atoms, 75 k-points, spin-polarised, light settings) on 4 vCPUs (Intel Xeon), summing to 7.2 min.", "r²SCAN single point, 3 runs (spin-polarised): from 15 s (24 atoms, 32 k-points, light settings) to 18 s (12 atoms, 192 k-points) on 16 vCPUs, summing to 51 s.", "r²SCAN relaxation (12 atoms, 72 k-points, spin-polarised, 7 steps): 16 s on 16 vCPUs (Intel Xeon).", "r²SCAN relaxation (12 atoms, 32 k-points, spin-polarised, 5 steps): 55 s on 4 vCPUs (Intel Xeon).", "r²SCAN single point (12 atoms, 75 k-points, spin-polarised, light settings): 23 s on 4 vCPUs (Intel Xeon).", "r²SCAN single point with band energies, 2 runs (12 atoms, 192 k-points, spin-polarised): 34 s (bands at 24 k-points) and 82 s (bands at 152 k-points) on 16 vCPUs (Intel Xeon).", "Together these used 84 vCPU-minutes."]}}